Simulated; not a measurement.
{"formula": "TiSi", "space_group": "Pnma", "property": "relaxed structure and ground state", "method": {"name": "vdW-DF-cx", "program": "VASP 6.6.1", "in_general": "The crystal is relaxed with density functional theory in VASP, a plane-wave PAW code, using vdW-DF-cx, a nonlocal van der Waals functional, with spin. DFT starts from a learned potential's guess (PET-MAD or PET-OMat) where that lies near the starting structure, and from the starting structure too where the guess goes far. A few collinear magnetic orders are tried wherever a moment survives, and the relaxation keeps the starting symmetry unless such an order lowers it. All this is at 0 K, for perfectly ordered crystals, without zero-point energy, spin–orbit coupling or a Hubbard U. VASP gives the energies, forces and stresses, and our own optimiser moves the atoms and the cell, with the stress corrected for the finite cutoff."}, "structure": {"cell": {"a": 6.487, "b": 3.625, "c": 4.98}, "sites": [["Ti", "4c", 0.1759, 0.25, 0.1288], ["Si", "4c", 0.0446, 0.25, 0.6469]], "relaxed_in": "vdW-DF-cx", "starting_structure": "a calculated one from the Materials Project", "before_relaxation": {"space_group": "Pnma", "cell": {"a": 6.512, "b": 3.632, "c": 4.993}, "sites": [["Ti", "4c", 0.1757, 0.25, 0.1282], ["Si", "4c", 0.0439, 0.25, 0.6446]]}}, "values": {"volume_Å3_per_atom": 14.64, "density_g_per_cm3": 4.31, "formation_energy_eV_per_atom": -0.813, "band_gap_eV": 0.0, "magnetic_order": "none"}, "notes_on_the_results": {"notes": ["Relaxed TiSi: space group Pnma, 8 atoms in the primitive cell, 14.64 Å³ per atom, 4.31 g/cm³", "Neighbours: Ti has 7 Si at 2.55 to 2.76 Å and 8 Ti (2 at 3.18, 4 at 3.23 and 2 at 3.46 Å). Si has 2 Si at 2.40 Å and 7 Ti at 2.55 to 2.76 Å.", "Formation energy: −0.813 eV per atom, from ω-Ti (space group P6/mmm; vdW-DF-cx puts this form 14 meV per atom lower than hcp Ti) and Si (space group Fd-3m).", "Magnetism: no moments. No lower state came from starting with parallel spins.", "Band gap (vdW-DF-cx): none, as the valence and conduction bands overlap, by at least 0.41 eV. The density of states at the Fermi level, averaged over about 0.1 eV, is 0.26 per eV per atom."]}, "run_times": {"this_calculation": ["VASP, vdW-DF-cx single point, 4 runs (8 atoms): from 32 s (200 k-points, light settings) to 1.7 min (384 k-points) on 16 vCPUs, summing to 4.0 min.", "The learned potential PET-OMat, finite-difference Hessian to precondition DFT's relaxation, 2 runs (8 atoms): 9 s each on 4 vCPUs (Intel Xeon).", "VASP, vdW-DF-cx relaxation, 2 runs (8 atoms): 2.0 min (160 k-points, 4 steps) and 4.7 min (384 k-points, 3 steps) on 16 vCPUs.", "VASP, vdW-DF-cx single point with band energies (8 atoms, 360 k-points, bands at 825 k-points): 5.5 min on 16 vCPUs (AMD EPYC).", "Together these used 4.4 vCPU-hours."]}}